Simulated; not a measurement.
{"formula": "PdPt2F9", "space_group": "C2", "property": "altermagnetism and spin splitting", "method": {"name": "r²SCAN", "program": "dft", "known_error": "Its classing of a given order agreed with a second analysis for all 137 antiferromagnets in our tests, so it is as sure as the calculated order and structure."}, "notes": ["These values belong to the calculated collinear order, which may well not be the real one, and another order would have others.", "The values leave out spin–orbit coupling.", "The remaining notes are on the crystal's structure and ground state.", "r²SCAN can choose the wrong magnetic order, or give one to a crystal that really has none."], "caution": "The crystal's structure or ground state is in some doubt; see the notes after the results.", "values": {"is_altermagnet": false, "largest_spin_moment_within_a_sphere_μB": 0.85}, "structure": {"cell": {"a": 8.876, "b": 4.937, "c": 7.529, "beta": 92.91}, "sites": [["Pd", "2a", 0, 0, 0], ["Pt", "4c", 0.1709, 0.465, 0.6525], ["F", "2b", 0, 0.2999, 0.5], ["F", "4c", 0.0334, 0.6393, 0.8066], ["F", "4c", 0.1651, 0.1158, 0.2007], ["F", "4c", 0.1688, 0.7977, 0.4986], ["F", "4c", 0.1701, 0.1524, 0.8052]], "relaxed_in": "r²SCAN", "starting_structure": "a calculated one, made by putting other elements into a structure from the Materials Project or the Crystallography Open Database and relaxing it with the learned potential PET-OMat"}, "ground_state": {"method": "r²SCAN", "program": "dft", "energy_above_hull_meV_per_atom": 79, "magnetic_order": "antiferromagnetic", "kind_of_order_is_decided_in_this_method": false}, "notes_on_the_results": {"notes": ["In the calculated order, spins are parallel out to 4.94 Å, and opposed in all of the Pd–Pd pairs at 5.08 Å. The real crystal's pattern can be another.", "It isn't an altermagnet, since a translation takes one spin's atoms to the other's, which makes the two spins' bands the same at every k-point. None of the orders that were searched is one.", "The remaining notes are on the crystal's structure and ground state.", "The crystal's relaxation began in space group P321 with 12 atoms in the primitive cell, and didn't keep that symmetry.", "The magnetic order is undecided, since the states that were compared may fill their orbitals differently.", "Against the structure on which the magnetic orders were first compared, the lowest one's relaxation strains the crystal by up to 4.7% and shifts atoms by up to 0.24 Å.", "Without a U, the gap in r²SCAN of a compound with moments on an open d shell can be several times too narrow."]}}